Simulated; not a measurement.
{"formula": "Dy2OS2", "space_group": "Pnma", "property": "point defect", "of": {"defect": "Mn on Dy's site", "site": ["Dy", "4c", 0.1645, 0.25, 0.7557]}, "method": {"name": "r²SCAN supercell at one k-point, searched from several starting structures in PBEsol, corrected for its size, and set against HSE06's band edges", "program": "VASP 6.6.1, with our DFT code for the band edges and the permittivity, and pydefect 0.10.1 for the correction", "known_error": "Twenty-nine levels of Ti to Cu, nearly all in tetrahedral semiconductors, were 0.2 eV from measured ones on average, but both in gaps of over 3.5 eV were 0.8 too high; formation energies were 0.5 eV off for Schottky and Frenkel pairs, nearly all in halides, and a like calculation of neutral oxygen vacancies was 0.8 eV off."}, "notes": ["Aligned by the mean electrostatic potential, HSE06's valence-band top lies 0.41 eV below r²SCAN's, and its conduction-band bottom 0.14 eV above r²SCAN's, whose gap is 2.58 eV with the supercell's settings. The 4f electrons of Dy are held in the core, so any band edge, level or trapping that they would bring is left out. Unless it is said below, a deep level stays put while those edges move, so its depth changes by that edge's shift.", "The remaining notes are on the crystal's structure and ground state.", "Dy is calculated as trivalent, with its 4f electrons held in the core, so their moment and levels are left out. Its PAW file is pslibrary's, regenerated with an added f projector that was set by agreement with VASP.", "The gap in r²SCAN is usually too narrow, but the 4f levels that are left out, above all Pr's and Tb's, can really lie inside a wide gap, and make the real one narrower still."], "caution": "Some of these results are doubtful; see the notes after them.", "values": {"host_band_gap_eV": 3.13, "stable_charges": [1, 0, -1], "transition_levels": [{"charges": "+1/0", "above_valence_band_eV": 0.94, "below_conduction_band_eV": 2.19}, {"charges": "0/-1", "above_valence_band_eV": 1.24, "below_conduction_band_eV": 1.89}], "formation_energy_with_fermi_level_at_valence_band_top_eV": {"+1": -0.04, "0": 0.91, "-1": 2.15}, "formation_energy_with_fermi_level_in_mid_gap_eV": 0.59, "growth_for_these_energies": {"favours_the_defect": "most", "chemical_potentials_from_elements_at_0_K_eV": {"Mn": -2.14, "Dy": -5.87}, "in_equilibrium_with": ["the phases into which the crystal would decompose, in its place", "solid Dy₂S₃ (structure by analogy)", "solid MnS from the Materials Project", "solid MnS₂ (structure by analogy)"]}, "unpaired_electrons_outside_4f_shells": {"+1": 3, "0": 4, "-1": 5}, "capture_of_a_carrier": {"charge_before": 0, "captures": "electron", "zero_phonon_line_eV": 1.89, "relaxation_energy_eV": null, "mean_phonon_energy_meV": null, "huang_rhys_factor": null, "classical_barrier_to_nonradiative_capture_eV": null, "emission_peak_if_radiative_eV": null, "emission_width_at_300_K_eV": null}}, "structure": {"cell": {"a": 15.536, "b": 3.796, "c": 6.727}, "sites": [["Dy", "4c", 0.0408, 0.25, 0.2054], ["Dy", "4c", 0.1645, 0.25, 0.7557], ["O", "4c", 0.0307, 0.25, 0.8689], ["S", "4c", 0.3187, 0.25, 0.5454], ["S", "4c", 0.4004, 0.25, 0.0133]], "relaxed_in": "r²SCAN", "starting_structure": "a measured one from the Crystallography Open Database"}, "ground_state": {"method": "r²SCAN", "program": "our DFT code", "energy_above_hull_meV_per_atom": 12, "magnetic_order_without_4f_moments": "none"}, "notes_on_the_results": {"notes": ["Charges from +4 to −2 were calculated, in a supercell of 80 atoms whose images lie 10.1 Å apart. There, at one mean-value k-point, away from Γ, VASP relaxed 40 defect structures with PBEsol, and then, with r²SCAN, the best at each charge that the defect held. A relaxation stops, often at its first step in the second functional, once it is predicted to gain under 4 meV more in the first or 8 meV in the second, and that gain is counted. One that runs out of steps may have up to 50 meV left. The size correction (after Kumagai and Oba) uses a static permittivity of 15.3 to 18.1 by axis. Of two sites it is on the one that is lowest at a charge of +4, by 2.44 eV in PBEsol. Its other charges were started only there, and on another site its levels may differ.", "At a charge of +1, with three unpaired electrons and 90% of the atoms' spin on one Mn, it has 1 O at 1.92 Å and 5 S at 2.38 to 2.59 Å, where Dy had 1 O at 2.21 Å and 5 S at 2.70 to 2.78 Å. At a charge of 0, with four unpaired electrons and 92% of the atoms' spin on one Mn, it has 1 O at 2.09 Å and 5 S at 2.42 to 2.96 Å, where Dy had 1 O at 2.21 Å and 5 S at 2.70 to 2.78 Å. At a charge of −1, with five unpaired electrons and 95% of the atoms' spin on one Mn, it has 1 O at 2.12 Å and 5 S at 2.60 to 2.78 Å, where Dy had 1 O at 2.21 Å and 5 S at 2.70 to 2.78 Å.", "These energies put the crystal 12 meV per atom above its competing phases of other formulas, which is within the functional's error, so it is taken as level with them, which narrows the chemical potentials' range or fixes them.", "At a charge of 0 the defect can capture an electron from the conduction-band bottom, which frees 1.89 eV. The energy that the atoms then give to phonons is too sensitive to the small forces that were left on the initial structure, so it isn't given, and nor is what follows from it. Any error in HSE06's gap passes into these energies. Transitions within Mn's own d or f shells weren't calculated.", "At a charge of +4 and +2 at least one starting structure didn't settle, or rearranged the whole cell, and is left out. Where Mn has a partly filled d or f shell, its levels are less sure, since r²SCAN misplaces such a shell.", "With the Fermi level at the valence-band top, the formation energy is 2.22 eV at a charge of +4, 2.33 eV at +2 and 8.47 eV at −2. By these runs those charges are never stable, and in a larger cell the defect may not keep them.", "O₂ is taken as no richer than at 1000 K and 1 bar, and all else is at 0 K. Elemental Mn is taken as antiferromagnetic, body-centred cubic δ-Mn. That came out below α-Mn, the real form at room temperature, in the collinear magnetic orders that we calculated. With the Fermi level less than 0.04 eV above the valence-band top, or less than 0.98 eV below the conduction-band bottom, its energy is below zero, so it would form until it had pushed the Fermi level back.", "Only the nearest neighbours are listed, so longer bonds may be left out. HSE06 often makes so wide a gap too narrow, by a few tenths of an eV or, in the widest, by over 2 eV, so levels may lie further from one edge or both than is given, and one just inside the true gap may be missed. The edges' error also passes into the formation energies of charged states, and of those with a shallow or localised carrier.", "Another form of this crystal is 3 meV per atom lower, so this one may be unstable to a distortion that this supercell can't hold."]}, "run_times": {"this_property": ["Our DFT code, r²SCAN single point (20 atoms, 24 k-points): 19 s on 4 vCPUs (Intel Xeon).", "Our DFT code, HSE06 single point (20 atoms, 24 k-points): 2.0 min on 16 vCPUs (AMD EPYC).", "Our DFT code, r²SCAN single point with band energies (20 atoms, 64 k-points, bands at 4 k-points): 28 s on 4 vCPUs (Intel Xeon).", "Our DFT code, r²SCAN DFPT Γ-point phonons, permittivity and Born charges with their ground state (20 atoms, 40 k-points, 384-point k-mesh for the field's response in a reduced basis): 12 min on 16 vCPUs (AMD EPYC).", "pydefect, finite-size charge corrections, 42 runs: 1 to 4 s each on 4 vCPUs, summing to 1.7 min.", "Its runs, timed or not, include those on the perfect crystal, and any on an element, but not those behind its hull of competing phases."]}}